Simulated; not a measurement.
{"formula": "Na2PuBr2Cl4", "space_group": "C2/m", "property": "orbital make-up of the electronic states", "method": {"name": "r²SCAN+U (U = 1 eV on Pu), with Löwdin's projections of the states", "program": "dft", "known_error": "We haven't tested it with a U on an f shell, and without a U another choice of orbitals often changes a share by 10 to 60% of itself, and typically moves a centre by 0.1 eV, or by 0.3 for an early metal's d and 0.7 for a metal's p."}, "notes": ["The DFT code projects the states on free atoms' orbitals, made orthogonal by Löwdin's method, and our own script averages over energy, so counts and shares are approximate.", "A shell's centre is the mean energy of the middle 80% of its filled states, over all its element's atoms, and its marks are the means around their 10% and 90% points. Its count includes its share of the bonds, so a formally empty shell has one too.", "Energies are from the valence-band top, and states are counted down to −12 eV, or −17 for Pu 6d, Br 4p and Cl 3p. A shell may have gaps between its marks, so its centre is a mean and needn't be a level. Weight in a distant band can pull a mark far out, and the centre too.", "The U lowers the filled states of the shell that it acts on and raises the empty ones, so these figures depend on its size.", "In reality the 5f states of Pu are much changed by spin–orbit coupling and by correlation, which are left out, so their figures are only a rough guide.", "The shares of the highest filled and the lowest empty state are means over any states that are degenerate with them. Those within 0.3 eV can differ, since a flatter band nearby can outweigh that state.", "The rest of the states lies in shells that aren't named, such as most elements' outer s, or in no orbital, as between the atoms. Most metals' empty p shells aren't projected on, so their neighbours' counts and shares take in part of that weight.", "The d shell of Pu is wide enough to take in part of the neighbours' states, so its weight in the filled states can be too high.", "These states are calculated without spin–orbit coupling, which would split Br 4p.", "The remaining notes are on the crystal's structure and ground state.", "r²SCAN+U can choose the wrong magnetic order, or give one to a crystal that really has none."], "caution": "The crystal's structure or ground state is in some doubt; see the notes after the results.", "values": {"filled_shells": {"Pu 6d": {"electrons_per_atom": 2.2, "centre_eV": null, "lower_mark_eV": null, "upper_mark_eV": -1.8}, "Pu 5f": {"electrons_per_atom": 4.8, "centre_eV": -2.04, "lower_mark_eV": -2.8, "upper_mark_eV": -0.8}, "Br 4p": {"electrons_per_atom": 5.4, "centre_eV": -1.23, "lower_mark_eV": -2.4, "upper_mark_eV": -0.4}, "Cl 3p": {"electrons_per_atom": 5.4, "centre_eV": -2.08, "lower_mark_eV": -3.1, "upper_mark_eV": -1.1}}, "shares_within_0.3_eV_of_the_valence_band_top_percent": {"Br 4p": 85, "Cl 3p": 8, "Pu 5f": 4, "Pu 6d": 2, "the rest": 1}, "shares_within_0.3_eV_of_the_conduction_band_bottom_percent": {"Pu 5f": 84, "Cl 3p": 8, "Br 4p": 7, "the rest": 2}, "shares_of_the_highest_filled_state_percent": {"Br 4p": 86, "Pu 5f": 11, "Cl 3p": 2, "the rest": 1}, "shares_of_the_lowest_empty_state_percent": {"Pu 5f": 94, "Cl 3p": 3, "Br 4p": 2, "the rest": 1}, "other_spins_edge_below_the_valence_band_top_eV": 0.16, "other_spins_edge_above_the_conduction_band_bottom_eV": 1.09, "top_and_bottom_have_opposite_spins": false}, "structure": {"cell": {"a": 12.325, "b": 7.49, "c": 6.783, "beta": 119.12}, "sites": [["Na", "4i", 0.252, 0, 0.6502], ["Pu", "2a", 0, 0, 0], ["Br", "4i", 0.2396, 0, 0.0698], ["Cl", "8j", 0.0779, 0.2384, 0.3228]], "relaxed_in": "r²SCAN+U (U = 1 eV on Pu)", "starting_structure": "a calculated one, made by putting other elements into a structure from the Materials Project or the Crystallography Open Database and relaxing it with the learned potential PET-OMat"}, "ground_state": {"method": "r²SCAN+U", "program": "dft", "energy_above_hull_meV_per_atom": 36, "magnetic_order": "ferromagnetic", "kind_of_order_is_decided_in_this_method": false}, "notes_on_the_results": {"notes": ["Part of Pu 6d lies far down, among the s bands, which pull its lower mark down to −14.3 eV, and can pull its centre too, which comes out at −4.90 eV, so neither is given as a value.", "The remaining notes are on the crystal's structure and ground state.", "The ground state's moments on plutonium are the spins alone, without the orbital moments that spin–orbit coupling brings. The real moments on plutonium, and their order, may be quite different, or they may vanish.", "The magnetic order is undecided, since the lowest states are too close to rank with confidence.", "The gap depends on the order: in r²SCAN+U and on the same k-points, another state, with opposed spins and no net moment, has a gap that is 0.10 eV wider.", "The electrons with a U may settle in several states, and this is the lowest that a search found in this cell."]}, "run_times": {"this_property": ["r²SCAN+U single point with density of states (9 atoms, 80 k-points, 810-point k-mesh for the density of states, spin-polarised): 74 s on 16 vCPUs (Intel Xeon)."]}}